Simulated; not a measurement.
{"series": "The ions of Co(EtCp)₂₋ₙ(OH)ₙ, in the gas", "what_changes": "the number of EtCp ligands that OH replaces, n", "about": "These values are gathered from the members' own records, and the series may have further members that aren't given here. A pair of members is compared in the methods that have both. The methods disagree on it if two put it in opposite orders, each by more than any stated margin, and it's otherwise too close to tell if one is within that margin. Signs are counted likewise. A percentage is null where the mean size is within the margin. Agreement between methods doesn't show that they're right.", "quantities": [{"quantity": "the vertical ionisation energy, in eV", "methods_and_checks": ["Single points in PySCF, in a triple-zeta basis with diffuse functions (quadruple zeta for CCSD(T)), on ωB97X-D3(BJ) structures, with a shared spin–orbit shift and, unless the value is vertical, zero-point energy. A member may never have been made. The check that follows covers only the members that are marked as within it. On 24 measured vertical ionisation energies of transition metals' compounds (d⁰ and d¹⁰ halides and oxides, metallocenes and two carbonyls), ωB97M-V is off by a mean of 0.22 eV (2.3%), which passes the limit of 5% that was set beforehand, as do its trends."], "members": [{"member": "Co(EtCp)2", "note": "It's within the check. The double hybrid lies 0.76 eV outside the other functionals' range for this value. Either side may be wrong, as where one determinant describes a species badly.", "ωB97M-V": 5.49, "PBE0-D3(BJ)": 5.42, "r²SCAN-D4": 5.19, "B2GP-PLYP-D3(BJ)": 4.43}, {"member": "Co(EtCp)(OH)", "note": "In ωB97M-V, Co(EtCp)(OH)⁺ at the neutral's structure is a mixture of spins (⟨S²⟩ is 2.56, against 2.00 for a pure triplet), and no energy is corrected for that.", "ωB97M-V": 8.02, "PBE0-D3(BJ)": 7.89, "r²SCAN-D4": 7.6, "B2GP-PLYP-D3(BJ)": 8.14}, {"member": "Co(OH)2", "ωB97M-V": 9.87, "PBE0-D3(BJ)": 9.52, "r²SCAN-D4": 9.2, "B2GP-PLYP-D3(BJ)": 9.76, "CCSD(T)": 9.82}], "agreement": {"margin": 0.05, "all methods": {"on_each_member's_sign": {"agree": 3, "disagree": 0}, "on_each_pair's_order": {"agree": 3, "disagree": 0}}, "PBE0-D3(BJ) against ωB97M-V": {"on_each_member's_sign": {"agree": 3, "disagree": 0}, "on_each_pair's_order": {"agree": 3, "disagree": 0}, "mean_difference": -0.183, "mean_absolute_difference_as_percent_of_the_mean_size": 2.4, "mean_absolute_difference_in_changes_between_members_as_percent_of_their_mean_size": 6.4}, "r²SCAN-D4 against ωB97M-V": {"on_each_member's_sign": {"agree": 3, "disagree": 0}, "on_each_pair's_order": {"agree": 3, "disagree": 0}, "mean_difference": -0.463, "mean_absolute_difference_as_percent_of_the_mean_size": 5.9, "mean_absolute_difference_in_changes_between_members_as_percent_of_their_mean_size": 8.4}, "B2GP-PLYP-D3(BJ) against ωB97M-V": {"on_each_member's_sign": {"agree": 3, "disagree": 0}, "on_each_pair's_order": {"agree": 3, "disagree": 0}, "mean_difference": -0.35, "mean_absolute_difference_as_percent_of_the_mean_size": 5.5, "mean_absolute_difference_in_changes_between_members_as_percent_of_their_mean_size": 26.9}}}, {"quantity": "the adiabatic ionisation energy, in eV", "methods_and_checks": ["Single points in PySCF, in a triple-zeta basis with diffuse functions (quadruple zeta for CCSD(T)), on ωB97X-D3(BJ) structures, with a shared spin–orbit shift and, unless the value is vertical, zero-point energy. A member may never have been made. Each ion has the lowest form that any start reached. Other isomers weren't searched for, and may lie lower. The check that follows covers only the members that are marked as within it. On 23 measured adiabatic ionisation energies of transition metals' compounds (small oxides, carbonyls, Cp compounds and three monofluorides), ωB97M-V is off by a mean of 0.22 eV (2.9%), which passes the limit of 5% that was set beforehand, as do its trends."], "members": [{"member": "Co(EtCp)2", "note": "It's within the check. The double hybrid lies 0.89 eV outside the other functionals' range for this value. Either side may be wrong, as where one determinant describes a species badly.", "ωB97M-V": 5.3, "PBE0-D3(BJ)": 5.19, "r²SCAN-D4": 4.96, "B2GP-PLYP-D3(BJ)": 4.07}, {"member": "Co(EtCp)(OH)", "note": "The triplet of Co(EtCp)(OH)⁺ lies too close to its singlet to be sure of its spin.", "ωB97M-V": 7.72, "PBE0-D3(BJ)": 7.62, "r²SCAN-D4": 6.92, "B2GP-PLYP-D3(BJ)": 6.72}, {"member": "Co(OH)2", "ωB97M-V": 9.49, "PBE0-D3(BJ)": 9.17, "r²SCAN-D4": 8.87, "B2GP-PLYP-D3(BJ)": 9.43, "CCSD(T)": 9.39}], "agreement": {"margin": 0.05, "all methods": {"on_each_member's_sign": {"agree": 3, "disagree": 0}, "on_each_pair's_order": {"agree": 3, "disagree": 0}}, "PBE0-D3(BJ) against ωB97M-V": {"on_each_member's_sign": {"agree": 3, "disagree": 0}, "on_each_pair's_order": {"agree": 3, "disagree": 0}, "mean_difference": -0.177, "mean_absolute_difference_as_percent_of_the_mean_size": 2.4, "mean_absolute_difference_in_changes_between_members_as_percent_of_their_mean_size": 5.3}, "r²SCAN-D4 against ωB97M-V": {"on_each_member's_sign": {"agree": 3, "disagree": 0}, "on_each_pair's_order": {"agree": 3, "disagree": 0}, "mean_difference": -0.587, "mean_absolute_difference_as_percent_of_the_mean_size": 7.8, "mean_absolute_difference_in_changes_between_members_as_percent_of_their_mean_size": 11.0}, "B2GP-PLYP-D3(BJ) against ωB97M-V": {"on_each_member's_sign": {"agree": 3, "disagree": 0}, "on_each_pair's_order": {"agree": 3, "disagree": 0}, "mean_difference": -0.763, "mean_absolute_difference_as_percent_of_the_mean_size": 10.2, "mean_absolute_difference_in_changes_between_members_as_percent_of_their_mean_size": 27.9}}}, {"quantity": "the adiabatic electron affinity, in eV", "methods_and_checks": ["Single points in PySCF, in a triple-zeta basis with diffuse functions (quadruple zeta for CCSD(T)), on ωB97X-D3(BJ) structures, with a shared spin–orbit shift and, unless the value is vertical, zero-point energy. A member may never have been made. Each ion has the lowest form that any start reached. Other isomers weren't searched for, and may lie lower. The check that follows covers only the members that are marked as within it. On 36 measured adiabatic electron affinities of transition metals' compounds (mostly oxides and carbonyls, with only two halides), ωB97M-V is off by a mean of 0.20 eV (9.8%), which passes the limit of 12% that was set beforehand, as do its trends."], "members": [{"member": "Co(EtCp)2", "ωB97M-V": 0.8, "PBE0-D3(BJ)": 0.71, "r²SCAN-D4": 0.49, "B2GP-PLYP-D3(BJ)": 0.78}, {"member": "Co(EtCp)(OH)", "ωB97M-V": 0.95, "PBE0-D3(BJ)": 0.89, "r²SCAN-D4": 1.07, "B2GP-PLYP-D3(BJ)": 1.4}, {"member": "Co(OH)2", "note": "In the reference determinant of CCSD(T), Co(OH)2⁻ is a mixture of spins (⟨S²⟩ is 2.36, against 2.00 for a pure triplet), which makes CCSD(T) and B2GP-PLYP-D3(BJ) less sure.", "ωB97M-V": 1.29, "PBE0-D3(BJ)": 1.25, "r²SCAN-D4": 1.37, "B2GP-PLYP-D3(BJ)": 1.06, "CCSD(T)": 1.31}], "agreement": {"margin": 0.05, "all methods": {"on_each_member's_sign": {"agree": 3, "disagree": 0}, "on_each_pair's_order": {"agree": 2, "disagree": 1}}, "PBE0-D3(BJ) against ωB97M-V": {"on_each_member's_sign": {"agree": 3, "disagree": 0}, "on_each_pair's_order": {"agree": 3, "disagree": 0}, "mean_difference": -0.0633, "mean_absolute_difference_as_percent_of_the_mean_size": 6.3, "mean_absolute_difference_in_changes_between_members_as_percent_of_their_mean_size": 10.2}, "r²SCAN-D4 against ωB97M-V": {"on_each_member's_sign": {"agree": 3, "disagree": 0}, "on_each_pair's_order": {"agree": 3, "disagree": 0}, "mean_difference": -0.0367, "mean_absolute_difference_as_percent_of_the_mean_size": 16.8, "mean_absolute_difference_in_changes_between_members_as_percent_of_their_mean_size": 87.8}, "B2GP-PLYP-D3(BJ) against ωB97M-V": {"on_each_member's_sign": {"agree": 3, "disagree": 0}, "on_each_pair's_order": {"agree": 2, "disagree": 1}, "mean_difference": 0.0667, "mean_absolute_difference_as_percent_of_the_mean_size": 23.0, "mean_absolute_difference_in_changes_between_members_as_percent_of_their_mean_size": 138.8}}}, {"quantity": "the peak of the total cross section for ionisation by electrons, in Å²", "methods_and_checks": ["The binary-encounter-Bethe (BEB) model, on PySCF's Hartree–Fock orbitals with its threshold moved to DFT's ionisation energy, or on G₀W₀'s levels from ωB97X-D3(BJ). Both have core potentials beyond Ne. On 1 measured peak cross section of a transition metal's compound, BEB on Hartree–Fock's levels is off by 0.30 Å² (2.0%), but that is too few to judge."], "members": [{"member": "Co(EtCp)2", "BEB on Hartree–Fock's levels": 33.4, "BEB on G₀W₀'s levels": 40.6}, {"member": "Co(EtCp)(OH)", "BEB on Hartree–Fock's levels": 19.7, "BEB on G₀W₀'s levels": 22.6}, {"member": "Co(OH)2", "note": "Hartree–Fock settled in another electronic state than DFT's, so the sum on its levels is rougher than usual.", "BEB on Hartree–Fock's levels": 6.71, "BEB on G₀W₀'s levels": 7.87}], "agreement": {"BEB on G₀W₀'s levels against BEB on Hartree–Fock's levels": {"on_each_member's_sign": {"agree": 3, "disagree": 0}, "on_each_pair's_order": {"agree": 3, "disagree": 0}, "mean_difference": 3.75, "mean_absolute_difference_as_percent_of_the_mean_size": 18.8, "mean_absolute_difference_in_changes_between_members_as_percent_of_their_mean_size": 22.6}}}, {"quantity": "the mean static electronic polarisability, in Å³", "methods_and_checks": ["ωB97M-V without its VV10 term, in PySCF, with all electrons in x2c-TZVPPall and diffuse functions. The polarisability is the electronic part alone, from the dipole in small static fields. The check that follows covers only the members that are marked as within it. On 16 measured polarisabilities (of hydrides, halides, three metallocenes and OsO4), ωB97M-V is off by a mean of 0.31 Å³ (3.6%), which passes the limit of 6% that was set beforehand, as do its trends."], "members": [{"member": "Co(EtCp)2", "ωB97M-V": 25.8}, {"member": "Co(EtCp)(OH)", "ωB97M-V": 15.8}, {"member": "Co(OH)2", "ωB97M-V": 5.4}]}]}